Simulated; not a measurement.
{"formula": "Nb2Pd5Pt5", "space_group": "C2/m", "property": "orbital make-up of the electronic states", "method": {"name": "r²SCAN, with Löwdin's projections of the states", "program": "our DFT code", "known_error": "In our tests on 61 crystals, our DFT code and VASP agreed within 0.05 eV on a centre and 1 point on a share nine times in ten, but another choice of orbitals often changes a share by 10 to 60% of itself, and typically moves a centre by 0.1 eV, or by 0.3 for an early metal's d and 0.7 for a metal's p."}, "notes": ["Our DFT code projects the states on free atoms' orbitals, made orthogonal by Löwdin's method, and our own script averages over energy, so counts and shares are approximate.", "A shell's centre is the mean energy of the middle 80% of its filled states, over all its element's atoms, and its marks are the means around their 10% and 90% points. Its count includes its share of the bonds, so a formally empty shell has one too.", "Energies are from the Fermi level, and states are counted down to −12 eV, or −17 for Nb 4d. A shell may have gaps between its marks, so its centre is a mean and needn't be a level. Weight in a distant band can pull a mark far out, and the centre too.", "Densities of states are of both spins, and are converged to about 5%, except beside narrow peaks and in dips. Those at the Fermi level are averaged over about 0.1 eV, so beside a steep edge they take in its tail.", "The rest of the states lies in shells that aren't named, such as most elements' outer s, or in no orbital, as between the atoms. Most metals' empty p shells aren't projected on, so their neighbours' counts and shares take in part of that weight.", "These states are calculated without spin–orbit coupling, which would split Pt 5d."], "values": {"filled_shells": {"Nb 4d": {"electrons_per_atom": 3.9, "centre_eV": -3.58, "lower_mark_eV": -6.1, "upper_mark_eV": -0.9}, "Pd 4d": {"electrons_per_atom": 9.2, "centre_eV": -3.07, "lower_mark_eV": -5.4, "upper_mark_eV": -1.0}, "Pt 5d": {"electrons_per_atom": 8.9, "centre_eV": -3.59, "lower_mark_eV": -5.8, "upper_mark_eV": -1.1}}, "states_at_the_fermi_level_per_eV_per_atom": 0.49, "mean_states_per_eV_per_atom_in_ranges_from_the_fermi_level": {"−1.5 to 0 eV": 0.98, "−0.3 to 0 eV": 0.66, "0 to 0.3 eV": 0.39, "0 to 1.5 eV": 0.66}, "shares_at_the_fermi_level_percent": {"Pt 5d": 34, "Pd 4d": 30, "Nb 4d": 20, "the rest": 16}, "states_at_the_fermi_level_per_eV_per_atom_of_its_element": {"Nb 4d": 0.57, "Pd 4d": 0.35, "Pt 5d": 0.4}}, "structure": {"cell": {"a": 11.769, "b": 3.926, "c": 8.855, "beta": 115.78}, "sites": [["Nb", "4i", 0.0854, 0, 0.7544], ["Pd", "2a", 0, 0, 0], ["Pd", "4i", 0.1651, 0, 0.5017], ["Pd", "4i", 0.2544, 0, 0.2538], ["Pt", "2d", 0, 0.5, 0.5], ["Pt", "4i", 0.3327, 0, 0.9983], ["Pt", "4i", 0.4242, 0, 0.7493]], "relaxed_in": "r²SCAN", "starting_structure": "a calculated one from the Alexandria database"}, "ground_state": {"method": "r²SCAN", "program": "our DFT code", "energy_above_hull_meV_per_atom": 0, "magnetic_order": "none"}, "notes_on_the_results": {"notes": ["Within 1.5 eV of the Fermi level the density of states, per eV and atom and averaged over about 0.1 eV, is highest (1.43) at the lower end of that range. Within 1.5 eV of the Fermi level it is lowest (0.37) at +0.20 eV."]}, "run_times": {"this_property": ["Our DFT code, r²SCAN single point with density of states (12 atoms, 10×10×10 k-mesh, 19×19×19 k-mesh for the density of states): 4.3 min on 16 vCPUs (Intel Xeon)."]}}